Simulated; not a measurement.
{"formula": "CeOs4P12", "space_group": "Im-3", "property": "band gap", "method": {"name": "HSE06, without phonons or spin–orbit coupling", "program": "dft", "known_error": "In our tests HSE06 closed several narrow gaps, of up to 0.3 eV, and an optical one of 0.75 eV. A zero can also be false where the real crystal has a lower symmetry."}, "notes": ["The run keeps the crystal's symmetry, so it could miss a gap that needs orbitals or charges to order.", "The remaining notes are on the crystal's structure and ground state.", "r²SCAN leaves the 4f electron of trivalent Ce at the Fermi level, which can make an insulator a metal. A partly filled 4f shell has several states in r²SCAN, and a calculation can end in one that is up to 0.1 eV per atom above the lowest.", "r²SCAN can choose the wrong magnetic order, or give one to a crystal that really has none."], "caution": "The crystal's structure or ground state is in some doubt; see the notes after the results.", "structure": {"cell": {"a": 8.09}, "sites": [["Ce", "2a", 0, 0, 0], ["Os", "8c", 0.25, 0.25, 0.25], ["P", "24g", 0, 0.1432, 0.3557]], "relaxed_in": "r²SCAN", "starting_structure": "a calculated one from the Materials Project"}, "values": {"band_gap_eV": 0.0, "sizes_of_the_largest_moments_within_atomic_spheres_μB": {"Ce": 0.9}}, "measured": ["Measured: optical gap 0.3 eV (filled skutterudite, optical)."], "ground_state": {"method": "r²SCAN", "program": "dft", "energy_above_hull_meV_per_atom": 0, "band_gap_eV": 0.2, "band_gap_with_spin_orbit_eV": 0.15, "magnetic_order": "antiferromagnetic"}, "notes_on_the_results": {"notes": ["The valence and conduction bands overlap, by at least 0.07 eV.", "The remaining notes are on the crystal's structure and ground state.", "The ground state's band edges weren't searched for again with spin–orbit coupling, so its gap with that may be too wide."]}, "run_times": {"this_property": ["HSE06 single point with band energies, 2 runs (34 atoms, 3×3×3 k-mesh, bands at 4 k-points, spin-polarised): 7.2 to 8.1 min each on 32 vCPUs (AMD EPYC).", "PBEsol+U single point, 2 runs (34 atoms, 4 k-points, spin-polarised): 13 to 14 s each on 4 vCPUs (AMD EPYC).", "PBEsol+U search for the lowest filling of the orbitals (34 atoms, 4 k-points, spin-polarised, light settings): 25 s on 4 vCPUs (AMD EPYC).", "Together these used 8.2 vCPU-hours."]}}